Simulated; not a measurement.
{"material": "amorphous BaTiO₃ on GaN", "family": "amorphous insulators on GaN and silicon carbide", "design": {"channel": "GaN", "host": "Ti", "guest": "Ba", "share": 0.5, "nitrogen": 0}, "what": "one periodic stack of amorphous BaTiO₃ and GaN(0001), with two interfaces", "formula": "Ba20Ga120Ti20H18N120O69", "method": "Quenched from the melt with the learned potential PET-MAD, and partly relaxed in r²SCAN with the channel's inner planes held. The barriers use this stack's line-up, HSE06 edges for the channel, and dielectric-dependent PBE0 edges for the vibrating glass. The channel is two mirrored halves, whose backs are capped with hydrogen and face each other across a gap.", "check_against_measurements": {"summary": "Barriers for holes were compared with 18 photoemission values from three groups, mostly of simple oxides on GaN. A change of insulator within one group's values was 0.63 eV off, against 1.03 eV for predicting no change, but among the metal oxides alone it was hardly better than predicting no change. Barriers for electrons failed the same check (1.6 eV off, no better than no change), and oxynitrides, the interface's own dipole and the other properties are unchecked.", "properties": {"barrier for holes": {"bar": "missed, with an error in a change of 0.63 eV, where 0.5 was allowed and predicting no change gives 1.03", "least_change_taken_as_resolved": "0.65 eV"}}, "failed": {"barrier for electrons": "an error in a change of 1.63 eV, against a bar of 0.50 and 1.60 for predicting no change"}}, "known_limit": "Against 12 measured cases on GaN and SiC, ten of this method's conduction edges were within about 0.8 eV, as often high as low. MgO's was about 3 eV too low, and that of an oxide of Al and Ti 1.5 eV too high. So a change in the barrier for electrons between insulators was no better than predicting none.", "caveats": ["By our own rule, a cell is partly crystallised if its cations' strongest Bragg peak is over half a perfect crystal's. Glassy ones have 0.15 to 0.4 of it, and some lie between.", "The hybrid's gaps of these glasses can miss those of real films by about 2 eV either way. Silica's is 9.9 eV against a measured 8.9 (Afanas'ev and Stesmans, 2000), and MgO's barriers on GaN are 2.3 eV for holes and 0.1 for electrons, against a measured 1.2 and 2.8 (Supardan and colleagues, 2019)."], "against_photoemission": "This very pair wasn't compared. In the check's TiO₂ on GaN, the insulator's conduction edge over the channel's valence edge is 0.53 eV above one group's measured value, and the barrier for holes is 0.34 eV above one group's measured value. This design may miss by another amount.", "quench_ps": 13.8, "partly_crystallised": false, "strongest_bragg_peak_of_the_cations": 0.167, "barriers_ev": {"electrons": 2.058, "holes": 0.677}, "r2scan_gap_at_one_k_point_ev": 2.331, "largest_force_left_ev_angstrom": 0.167, "structure_from_learned_potential": {"lattice_angstrom": [[9.567, 5.524, 0.0], [-9.567, 5.524, 0.0], [0.0, 0.0, 48.382]], "sites_fractional": [["Ga", 1.0, 0.501, 0.5797], ["Ga", 0.1619, 0.8289, 0.5794], ["Ga", 0.0019, 0.0028, 0.5814], ["Ga", 0.1663, 0.3341, 0.5789], ["Ga", 0.3342, 0.6658, 0.5808], ["Ga", 0.3327, 0.1672, 0.58], ["Ga", 0.4998, 0.4996, 0.579], ["Ga", 0.665, 0.8407, 0.5805], ["Ga", 0.4997, 0.9991, 0.5796], ["Ga", 0.6657, 0.3344, 0.5777], ["Ga", 0.8307, 0.6676, 0.5793], ["Ga", 0.8367, 0.1718, 0.5787], ["N", 0.1673, 0.666, 0.5671], ["N", 0.3305, 0.9976, 0.5672], ["N", 0.1676, 0.1673, 0.5667], ["N", 0.3333, 0.4999, 0.566], ["N", 0.4961, 0.8327, 0.5663], ["N", 0.4984, 0.3322, 0.5662], ["N", 0.6654, 0.6711, 0.5675], ["N", 0.836, 0.0036, 0.5669], ["N", 0.6662, 0.1657, 0.5665], ["N", 0.8332, 0.5024, 0.5659], ["N", 0.9988, 0.8354, 0.5671], ["N", 0.0021, 0.3375, 0.5657], ["Ga", 0.1672, 0.6664, 0.5264], ["Ga", 0.333, 0.9996, 0.5265], ["Ga", 0.1666, 0.1665, 0.5264], ["Ga", 0.3332, 0.5001, 0.5261], ["Ga", 0.4992, 0.8328, 0.5263], ["Ga", 0.4993, 0.333, 0.5259], ["Ga", 0.6665, 0.6676, 0.5266], ["Ga", 0.834, 0.0003, 0.5265], ["Ga", 0.6666, 0.166, 0.526], ["Ga", 0.8339, 0.5007, 0.5259], ["Ga", 0.0, 0.8342, 0.5264], ["Ga", 0.0006, 0.3342, 0.5258], ["N", 0.0, 0.5, 0.513], ["N", 0.1667, 0.8333, 0.513], ["N", 0.0, 0.0, 0.513], ["N", 0.1667, 0.3333, 0.513], ["N", 0.3333, 0.6667, 0.513], ["N", 0.3333, 0.1667, 0.513], ["N", 0.5, 0.5, 0.513], ["N", 0.6667, 0.8333, 0.513], ["N", 0.5, 0.0, 0.513], ["N", 0.6667, 0.3333, 0.513], ["N", 0.8333, 0.6667, 0.513], ["N", 0.8333, 0.1667, 0.513], ["Ga", 0.0, 0.5, 0.4726], ["Ga", 0.1667, 0.8333, 0.4726], ["Ga", 0.0, 0.0, 0.4726], ["Ga", 0.1667, 0.3333, 0.4726], ["Ga", 0.3333, 0.6667, 0.4726], ["Ga", 0.3333, 0.1667, 0.4726], ["Ga", 0.5, 0.5, 0.4726], ["Ga", 0.6667, 0.8333, 0.4726], ["Ga", 0.5, 0.0, 0.4726], ["Ga", 0.6667, 0.3333, 0.4726], ["Ga", 0.8333, 0.6667, 0.4726], ["Ga", 0.8333, 0.1667, 0.4726], ["N", 0.1667, 0.6667, 0.4593], ["N", 0.3333, 1.0, 0.4593], ["N", 0.1667, 0.1667, 0.4593], ["N", 0.3333, 0.5, 0.4593], ["N", 0.5, 0.8333, 0.4593], ["N", 0.5, 0.3333, 0.4593], ["N", 0.6667, 0.6667, 0.4593], ["N", 0.8333, 1.0, 0.4593], ["N", 0.6667, 0.1667, 0.4593], ["N", 0.8333, 0.5, 0.4593], ["N", 0.0, 0.8333, 0.4593], ["N", 1.0, 0.3333, 0.4593], ["Ga", 0.1667, 0.6667, 0.4189], ["Ga", 0.3333, 1.0, 0.4189], ["Ga", 0.1667, 0.1667, 0.4189], ["Ga", 0.3333, 0.5, 0.4189], ["Ga", 0.5, 0.8333, 0.4189], ["Ga", 0.5, 0.3333, 0.4189], ["Ga", 0.6667, 0.6667, 0.4189], ["Ga", 0.8333, 1.0, 0.4189], ["Ga", 0.6667, 0.1667, 0.4189], ["Ga", 0.8333, 0.5, 0.4189], ["Ga", 0.0, 0.8333, 0.4189], ["Ga", 1.0, 0.3333, 0.4189], ["N", 0.0, 0.5, 0.4056], ["N", 0.1667, 0.8333, 0.4056], ["N", 0.0, 0.0, 0.4056], ["N", 0.1667, 0.3333, 0.4056], ["N", 0.3333, 0.6667, 0.4056], ["N", 0.3333, 0.1667, 0.4056], ["N", 0.5, 0.5, 0.4056], ["N", 0.6667, 0.8333, 0.4056], ["N", 0.5, 0.0, 0.4056], ["N", 0.6667, 0.3333, 0.4056], ["N", 0.8333, 0.6667, 0.4056], ["N", 0.8333, 0.1667, 0.4056], ["Ga", 0.0, 0.5, 0.3652], ["Ga", 0.1667, 0.8333, 0.3652], ["Ga", 0.0, 0.0, 0.3652], ["Ga", 0.1667, 0.3333, 0.3652], ["Ga", 0.3333, 0.6667, 0.3652], ["Ga", 0.3333, 0.1667, 0.3652], ["Ga", 0.5, 0.5, 0.3652], ["Ga", 0.6667, 0.8333, 0.3652], ["Ga", 0.5, 0.0, 0.3652], ["Ga", 0.6667, 0.3333, 0.3652], ["Ga", 0.8333, 0.6667, 0.3652], ["Ga", 0.8333, 0.1667, 0.3652], ["N", 0.1667, 0.6667, 0.352], ["N", 0.3333, 1.0, 0.352], ["N", 0.1667, 0.1667, 0.352], ["N", 0.3333, 0.5, 0.352], ["N", 0.5, 0.8333, 0.352], ["N", 0.5, 0.3333, 0.352], ["N", 0.6667, 0.6667, 0.352], ["N", 0.8333, 1.0, 0.352], ["N", 0.6667, 0.1667, 0.352], ["N", 0.8333, 0.5, 0.352], ["N", 0.0, 0.8333, 0.352], ["N", 1.0, 0.3333, 0.352], ["H", 0.3333, 1.0, 0.3309], ["H", 0.1667, 0.1667, 0.3309], ["H", 0.3333, 0.5, 0.3309], ["H", 0.5, 0.8333, 0.3309], ["H", 0.6667, 0.6667, 0.3309], ["H", 0.6667, 0.1667, 0.3309], ["H", 0.8333, 0.5, 0.3309], ["H", 0.0, 0.8333, 0.3309], ["H", 1.0, 0.3333, 0.3309], ["Ga", 0.9815, 0.4783, 0.0004], ["Ga", 0.1642, 0.8286, 0.9985], ["Ga", 0.9959, 0.9974, 0.9987], ["Ga", 0.1732, 0.3329, 0.0088], ["Ga", 0.3214, 0.6551, 0.996], ["Ga", 0.3327, 0.1619, 0.9997], ["Ga", 0.5081, 0.5024, 0.9965], ["Ga", 0.663, 0.8337, 0.9956], ["Ga", 0.5033, 0.0009, 0.9973], ["Ga", 0.6667, 0.3315, 0.0116], ["Ga", 0.8369, 0.6607, 0.9978], ["Ga", 0.8373, 0.1877, 0.0025], ["N", 0.1538, 0.6552, 0.0111], ["N", 0.3338, 0.996, 0.0125], ["N", 0.1663, 0.1617, 0.0135], ["N", 0.3409, 0.5008, 0.0126], ["N", 0.4919, 0.8264, 0.0107], ["N", 0.4969, 0.3306, 0.0133], ["N", 0.6717, 0.6698, 0.0112], ["N", 0.8322, 0.0089, 0.0106], ["N", 0.6636, 0.1625, 0.016], ["N", 0.8323, 0.4981, 0.0162], ["N", 0.9989, 0.8329, 0.0124], ["N", 0.0103, 0.3349, 0.0171], ["Ga", 0.1658, 0.6657, 0.0523], ["Ga", 0.3338, 0.9987, 0.0529], ["Ga", 0.1659, 0.1633, 0.0545], ["Ga", 0.3374, 0.504, 0.0538], ["Ga", 0.4992, 0.8322, 0.0517], ["Ga", 0.4962, 0.3336, 0.0544], ["Ga", 0.6681, 0.668, 0.052], ["Ga", 0.8326, 0.9998, 0.0523], ["Ga", 0.6654, 0.1626, 0.0558], ["Ga", 0.8363, 0.5035, 0.0557], ["Ga", 0.0001, 0.8329, 0.0528], ["Ga", 0.0, 0.3339, 0.0563], ["N", 0.0, 0.5, 0.0669], ["N", 0.1667, 0.8333, 0.0669], ["N", 0.0, 0.0, 0.0669], ["N", 0.1667, 0.3333, 0.0669], ["N", 0.3333, 0.6667, 0.0669], ["N", 0.3333, 0.1667, 0.0669], ["N", 0.5, 0.5, 0.0669], ["N", 0.6667, 0.8333, 0.0669], ["N", 0.5, 0.0, 0.0669], ["N", 0.6667, 0.3333, 0.0669], ["N", 0.8333, 0.6667, 0.0669], ["N", 0.8333, 0.1667, 0.0669], ["Ga", 0.0, 0.5, 0.1074], ["Ga", 0.1667, 0.8333, 0.1074], ["Ga", 0.0, 0.0, 0.1074], ["Ga", 0.1667, 0.3333, 0.1074], ["Ga", 0.3333, 0.6667, 0.1074], ["Ga", 0.3333, 0.1667, 0.1074], ["Ga", 0.5, 0.5, 0.1074], ["Ga", 0.6667, 0.8333, 0.1074], ["Ga", 0.5, 0.0, 0.1074], ["Ga", 0.6667, 0.3333, 0.1074], ["Ga", 0.8333, 0.6667, 0.1074], ["Ga", 0.8333, 0.1667, 0.1074], ["N", 0.1667, 0.6667, 0.1206], ["N", 0.3333, 1.0, 0.1206], ["N", 0.1667, 0.1667, 0.1206], ["N", 0.3333, 0.5, 0.1206], ["N", 0.5, 0.8333, 0.1206], ["N", 0.5, 0.3333, 0.1206], ["N", 0.6667, 0.6667, 0.1206], ["N", 0.8333, 1.0, 0.1206], ["N", 0.6667, 0.1667, 0.1206], ["N", 0.8333, 0.5, 0.1206], ["N", 0.0, 0.8333, 0.1206], ["N", 1.0, 0.3333, 0.1206], ["Ga", 0.1667, 0.6667, 0.161], ["Ga", 0.3333, 1.0, 0.161], ["Ga", 0.1667, 0.1667, 0.161], ["Ga", 0.3333, 0.5, 0.161], ["Ga", 0.5, 0.8333, 0.161], ["Ga", 0.5, 0.3333, 0.161], ["Ga", 0.6667, 0.6667, 0.161], ["Ga", 0.8333, 1.0, 0.161], ["Ga", 0.6667, 0.1667, 0.161], ["Ga", 0.8333, 0.5, 0.161], ["Ga", 0.0, 0.8333, 0.161], ["Ga", 1.0, 0.3333, 0.161], ["N", 0.0, 0.5, 0.1743], ["N", 0.1667, 0.8333, 0.1743], ["N", 0.0, 0.0, 0.1743], ["N", 0.1667, 0.3333, 0.1743], ["N", 0.3333, 0.6667, 0.1743], ["N", 0.3333, 0.1667, 0.1743], ["N", 0.5, 0.5, 0.1743], ["N", 0.6667, 0.8333, 0.1743], ["N", 0.5, 0.0, 0.1743], ["N", 0.6667, 0.3333, 0.1743], ["N", 0.8333, 0.6667, 0.1743], ["N", 0.8333, 0.1667, 0.1743], ["Ga", 0.0, 0.5, 0.2147], ["Ga", 0.1667, 0.8333, 0.2147], ["Ga", 0.0, 0.0, 0.2147], ["Ga", 0.1667, 0.3333, 0.2147], ["Ga", 0.3333, 0.6667, 0.2147], ["Ga", 0.3333, 0.1667, 0.2147], ["Ga", 0.5, 0.5, 0.2147], ["Ga", 0.6667, 0.8333, 0.2147], ["Ga", 0.5, 0.0, 0.2147], ["Ga", 0.6667, 0.3333, 0.2147], ["Ga", 0.8333, 0.6667, 0.2147], ["Ga", 0.8333, 0.1667, 0.2147], ["N", 0.1667, 0.6667, 0.228], ["N", 0.3333, 1.0, 0.228], ["N", 0.1667, 0.1667, 0.228], ["N", 0.3333, 0.5, 0.228], ["N", 0.5, 0.8333, 0.228], ["N", 0.5, 0.3333, 0.228], ["N", 0.6667, 0.6667, 0.228], ["N", 0.8333, 1.0, 0.228], ["N", 0.6667, 0.1667, 0.228], ["N", 0.8333, 0.5, 0.228], ["N", 0.0, 0.8333, 0.228], ["N", 1.0, 0.3333, 0.228], ["H", 0.3333, 1.0, 0.249], ["H", 0.1667, 0.1667, 0.249], ["H", 0.3333, 0.5, 0.249], ["H", 0.5, 0.8333, 0.249], ["H", 0.6667, 0.6667, 0.249], ["H", 0.6667, 0.1667, 0.249], ["H", 0.8333, 0.5, 0.249], ["H", 0.0, 0.8333, 0.249], ["H", 1.0, 0.3333, 0.249], ["Ti", 0.0544, 0.8482, 0.76], ["O", 0.2772, 0.6118, 0.9597], ["O", 0.1658, 0.333, 0.6176], ["Ti", 0.9661, 0.6592, 0.6377], ["O", 0.486, 0.2288, 0.7682], ["O", 0.8396, 0.6778, 0.6178], ["O", 0.6752, 0.1519, 0.7789], ["O", 0.0159, 0.0073, 0.9603], ["O", 0.6723, 0.3373, 0.6159], ["O", 0.3141, 0.3466, 0.8745], ["Ti", 0.2938, 0.4516, 0.8503], ["Ba", 0.3594, 0.8573, 0.7108], ["O", 0.1769, 0.02, 0.7772], ["O", 0.1548, 0.8188, 0.6191], ["Ti", 0.3584, 0.0551, 0.7821], ["O", 0.2568, 0.3643, 0.8182], ["Ba", 0.3256, 0.4844, 0.7176], ["Ba", 0.8824, 0.5907, 0.7129], ["O", 0.3361, 0.1437, 0.6183], ["O", 0.1375, 0.7104, 0.8357], ["O", 0.4878, 0.9996, 0.6187], ["O", 0.8413, 0.4862, 0.6602], ["Ba", 0.1564, 0.9386, 0.8586], ["O", 0.1809, 0.8501, 0.9602], ["Ti", 0.811, 0.3427, 0.6357], ["Ti", 0.3198, 0.9829, 0.6318], ["O", 0.0709, 0.2904, 0.7369], ["O", 0.9403, 0.9445, 0.8345], ["O", 0.058, 0.43, 0.7851], ["Ba", 0.6002, 0.2985, 0.9465], ["O", 0.1131, 0.8562, 0.7252], ["O", 0.6885, 0.4433, 0.9049], ["Ba", 0.8405, 0.1404, 0.7043], ["O", 0.9322, 0.0803, 0.8912], ["O", 0.3394, 0.6489, 0.8543], ["Ti", 0.577, 0.4611, 0.7535], ["O", 0.161, 0.5779, 0.7302], ["O", 0.8452, 0.3574, 0.7387], ["Ba", 0.0849, 0.9982, 0.6869], ["O", 0.417, 0.4444, 0.7625], ["Ba", 0.6258, 0.091, 0.8321], ["O", 0.6502, 0.621, 0.7302], ["Ti", 0.7738, 0.4005, 0.8787], ["O", 0.1862, 0.0086, 0.9105], ["Ti", 0.8396, 0.9754, 0.8604], ["Ti", 0.6479, 0.2374, 0.7469], ["Ba", 0.8431, 0.0985, 0.9396], ["O", 0.7887, 0.2459, 0.8904], ["O", 0.695, 0.357, 0.8449], ["Ti", 0.1729, 0.0025, 0.9457], ["O", 0.3897, 0.9231, 0.7666], ["O", 0.7004, 0.1955, 0.659], ["Ba", 0.7225, 0.7493, 0.8061], ["O", 0.8747, 0.3274, 0.9733], ["O", 0.9553, 0.5333, 0.8763], ["Ti", 0.1621, 0.6259, 0.865], ["O", 0.9821, 0.5073, 0.6179], ["O", 0.5766, 0.8698, 0.796], ["O", 0.8239, 0.0339, 0.6554], ["O", 0.3385, 0.6378, 0.6184], ["O", 0.6121, 0.3624, 0.7244], ["Ba", 0.3119, 0.4135, 0.9253], ["Ba", 0.4817, 0.3474, 0.8196], ["Ba", 0.0353, 0.5735, 0.9334], ["O", 0.7529, 0.7756, 0.875], ["Ti", 0.0339, 0.4209, 0.7483], ["O", 0.8808, 0.1513, 0.8447], ["O", 0.0448, 0.3359, 0.9138], ["O", 0.8156, 0.8791, 0.7031], ["O", 0.6544, 0.8775, 0.6168], ["O", 0.0465, 0.7007, 0.7753], ["Ba", 0.7279, 0.6877, 0.9283], ["O", 0.5951, 0.0857, 0.7273], ["Ba", 0.0363, 0.1778, 0.7947], ["O", 0.5517, 0.0503, 0.9615], ["Ba", 0.4271, 0.828, 0.9304], ["O", 0.0805, 0.2217, 0.6688], ["O", 0.3762, 0.063, 0.819], ["Ba", 0.9044, 0.5051, 0.8101], ["O", 0.5194, 0.4805, 0.9599], ["Ti", 0.6469, 0.0044, 0.6433], ["O", 0.4972, 0.6619, 0.9032], ["O", 0.0157, 0.0298, 0.6193], ["Ba", 0.6894, 0.7439, 0.6559], ["Ba", 0.2925, 0.6824, 0.7951], ["O", 0.8643, 0.2145, 0.6168], ["O", 0.5471, 0.8041, 0.7379], ["Ti", 0.5632, 0.7132, 0.8688], ["Ti", 0.6071, 0.9618, 0.7642], ["O", 0.863, 0.6144, 0.9633], ["O", 0.3281, 0.0164, 0.6672], ["O", 0.2127, 0.7365, 0.8946], ["O", 0.1057, 0.4208, 0.8598], ["Ti", 0.9656, 0.267, 0.8807], ["O", 0.5174, 0.577, 0.8421], ["O", 0.7835, 0.9949, 0.7545], ["O", 0.5509, 0.8918, 0.6693], ["O", 0.6375, 0.9009, 0.8576], ["Ti", 0.7313, 0.8175, 0.735], ["Ti", 0.9929, 0.1623, 0.637], ["O", 0.9848, 0.7544, 0.668], ["O", 0.8733, 0.8161, 0.759], ["O", 0.3984, 0.4983, 0.6669], ["O", 0.6713, 0.8482, 0.9584], ["Ti", 0.3341, 0.4853, 0.6326], ["Ba", 0.516, 0.3084, 0.66], ["O", 0.3226, 0.1629, 0.9613], ["O", 0.6881, 0.5112, 0.784], ["O", 0.4843, 0.4814, 0.617]]}, "structure_after_r2scan": {"lattice_angstrom": [[9.567, 5.524, 0.0], [-9.567, 5.524, 0.0], [0.0, 0.0, 48.382]], "sites_fractional": [["Ga", 0.0004, 0.5007, 0.58], ["Ga", 0.1625, 0.8287, 0.5797], ["Ga", 0.0018, 0.0018, 0.5811], ["Ga", 0.1665, 0.3335, 0.5791], ["Ga", 0.3345, 0.6649, 0.5812], ["Ga", 0.333, 0.1666, 0.5801], ["Ga", 0.4998, 0.4988, 0.5791], ["Ga", 0.6656, 0.8405, 0.5807], ["Ga", 0.5, 0.9987, 0.5798], ["Ga", 0.6662, 0.334, 0.578], ["Ga", 0.831, 0.6669, 0.5793], ["Ga", 0.8373, 0.1715, 0.5791], ["N", 0.168, 0.6658, 0.5672], ["N", 0.3312, 0.9974, 0.5671], ["N", 0.168, 0.1669, 0.5667], ["N", 0.3335, 0.4995, 0.5661], ["N", 0.4964, 0.8322, 0.5665], ["N", 0.499, 0.3318, 0.5662], ["N", 0.6656, 0.6706, 0.5676], ["N", 0.8363, 0.0035, 0.5669], ["N", 0.6668, 0.1654, 0.5666], ["N", 0.8336, 0.5018, 0.566], ["N", 0.9993, 0.8345, 0.567], ["N", 0.0025, 0.3373, 0.5659], ["Ga", 0.1674, 0.6664, 0.5267], ["Ga", 0.3331, 0.9995, 0.5266], ["Ga", 0.1668, 0.1666, 0.5265], ["Ga", 0.3331, 0.5002, 0.5263], ["Ga", 0.4991, 0.8327, 0.5265], ["Ga", 0.4993, 0.3329, 0.526], ["Ga", 0.6665, 0.6676, 0.5267], ["Ga", 0.834, 0.0004, 0.5266], ["Ga", 0.6667, 0.166, 0.5262], ["Ga", 0.8339, 0.5006, 0.526], ["Ga", 0.0002, 0.8341, 0.5265], ["Ga", 0.0007, 0.3343, 0.526], ["N", 0.0, 0.5, 0.513], ["N", 0.1667, 0.8333, 0.513], ["N", 0.0, 0.0, 0.513], ["N", 0.1667, 0.3333, 0.513], ["N", 0.3333, 0.6667, 0.513], ["N", 0.3333, 0.1667, 0.513], ["N", 0.5, 0.5, 0.513], ["N", 0.6667, 0.8333, 0.513], ["N", 0.5, 0.0, 0.513], ["N", 0.6667, 0.3333, 0.513], ["N", 0.8333, 0.6667, 0.513], ["N", 0.8333, 0.1667, 0.513], ["Ga", 0.0, 0.5, 0.4726], ["Ga", 0.1667, 0.8333, 0.4726], ["Ga", 0.0, 0.0, 0.4726], ["Ga", 0.1667, 0.3333, 0.4726], ["Ga", 0.3333, 0.6667, 0.4726], ["Ga", 0.3333, 0.1667, 0.4726], ["Ga", 0.5, 0.5, 0.4726], ["Ga", 0.6667, 0.8333, 0.4726], ["Ga", 0.5, 0.0, 0.4726], ["Ga", 0.6667, 0.3333, 0.4726], ["Ga", 0.8333, 0.6667, 0.4726], ["Ga", 0.8333, 0.1667, 0.4726], ["N", 0.1667, 0.6667, 0.4593], ["N", 0.3333, 1.0, 0.4593], ["N", 0.1667, 0.1667, 0.4593], ["N", 0.3333, 0.5, 0.4593], ["N", 0.5, 0.8333, 0.4593], ["N", 0.5, 0.3333, 0.4593], ["N", 0.6667, 0.6667, 0.4593], ["N", 0.8333, 1.0, 0.4593], ["N", 0.6667, 0.1667, 0.4593], ["N", 0.8333, 0.5, 0.4593], ["N", 0.0, 0.8333, 0.4593], ["N", 1.0, 0.3333, 0.4593], ["Ga", 0.1667, 0.6667, 0.4189], ["Ga", 0.3333, 1.0, 0.4189], ["Ga", 0.1667, 0.1667, 0.4189], ["Ga", 0.3333, 0.5, 0.4189], ["Ga", 0.5, 0.8333, 0.4189], ["Ga", 0.5, 0.3333, 0.4189], ["Ga", 0.6667, 0.6667, 0.4189], ["Ga", 0.8333, 1.0, 0.4189], ["Ga", 0.6667, 0.1667, 0.4189], ["Ga", 0.8333, 0.5, 0.4189], ["Ga", 0.0, 0.8333, 0.4189], ["Ga", 1.0, 0.3333, 0.4189], ["N", 0.0, 0.5, 0.4056], ["N", 0.1667, 0.8333, 0.4056], ["N", 0.0, 0.0, 0.4056], ["N", 0.1667, 0.3333, 0.4056], ["N", 0.3333, 0.6667, 0.4056], ["N", 0.3333, 0.1667, 0.4056], ["N", 0.5, 0.5, 0.4056], ["N", 0.6667, 0.8333, 0.4056], ["N", 0.5, 0.0, 0.4056], ["N", 0.6667, 0.3333, 0.4056], ["N", 0.8333, 0.6667, 0.4056], ["N", 0.8333, 0.1667, 0.4056], ["Ga", 0.0, 0.5, 0.3652], ["Ga", 0.1667, 0.8333, 0.3652], ["Ga", 0.0, 0.0, 0.3652], ["Ga", 0.1667, 0.3333, 0.3652], ["Ga", 0.3333, 0.6667, 0.3652], ["Ga", 0.3333, 0.1667, 0.3652], ["Ga", 0.5, 0.5, 0.3652], ["Ga", 0.6667, 0.8333, 0.3652], ["Ga", 0.5, 0.0, 0.3652], ["Ga", 0.6667, 0.3333, 0.3652], ["Ga", 0.8333, 0.6667, 0.3652], ["Ga", 0.8333, 0.1667, 0.3652], ["N", 0.1667, 0.6667, 0.352], ["N", 0.3333, 1.0, 0.352], ["N", 0.1667, 0.1667, 0.352], ["N", 0.3333, 0.5, 0.352], ["N", 0.5, 0.8333, 0.352], ["N", 0.5, 0.3333, 0.352], ["N", 0.6667, 0.6667, 0.352], ["N", 0.8333, 1.0, 0.352], ["N", 0.6667, 0.1667, 0.352], ["N", 0.8333, 0.5, 0.352], ["N", 0.0, 0.8333, 0.352], ["N", 1.0, 0.3333, 0.352], ["H", 0.3333, 1.0, 0.3309], ["H", 0.1667, 0.1667, 0.3309], ["H", 0.3333, 0.5, 0.3309], ["H", 0.5, 0.8333, 0.3309], ["H", 0.6667, 0.6667, 0.3309], ["H", 0.6667, 0.1667, 0.3309], ["H", 0.8333, 0.5, 0.3309], ["H", 0.0, 0.8333, 0.3309], ["H", 1.0, 0.3333, 0.3309], ["Ga", 0.9823, 0.4832, 0.0014], ["Ga", 0.164, 0.8308, 0.9987], ["Ga", 0.9963, 0.999, 0.9983], ["Ga", 0.1746, 0.3347, 0.0078], ["Ga", 0.3228, 0.6567, 0.9963], ["Ga", 0.3342, 0.1638, 0.9997], ["Ga", 0.5095, 0.5013, 0.9957], ["Ga", 0.6616, 0.835, 0.9961], ["Ga", 0.5021, 0.0033, 0.9974], ["Ga", 0.6781, 0.3323, 0.0054], ["Ga", 0.8382, 0.6655, 0.9992], ["Ga", 0.835, 0.1858, 0.0029], ["N", 0.1557, 0.658, 0.0114], ["N", 0.3329, 0.9974, 0.0127], ["N", 0.167, 0.1637, 0.0134], ["N", 0.3426, 0.5015, 0.0125], ["N", 0.4912, 0.8288, 0.011], ["N", 0.5052, 0.3311, 0.0118], ["N", 0.6701, 0.6706, 0.0114], ["N", 0.8328, 0.009, 0.0109], ["N", 0.6623, 0.161, 0.0162], ["N", 0.8326, 0.5016, 0.0166], ["N", 0.001, 0.8371, 0.013], ["N", 0.0106, 0.3358, 0.0162], ["Ga", 0.1657, 0.6662, 0.0524], ["Ga", 0.3339, 0.999, 0.0528], ["Ga", 0.1661, 0.1637, 0.0542], ["Ga", 0.3377, 0.5038, 0.0535], ["Ga", 0.499, 0.833, 0.0517], ["Ga", 0.4996, 0.3337, 0.0531], ["Ga", 0.6675, 0.6678, 0.0519], ["Ga", 0.8326, 1.0, 0.0523], ["Ga", 0.6647, 0.1644, 0.0554], ["Ga", 0.8338, 0.5016, 0.0556], ["Ga", 0.0003, 0.8334, 0.053], ["Ga", 0.0004, 0.3339, 0.0558], ["N", 0.0, 0.5, 0.0669], ["N", 0.1667, 0.8333, 0.0669], ["N", 0.0, 0.0, 0.0669], ["N", 0.1667, 0.3333, 0.0669], ["N", 0.3333, 0.6667, 0.0669], ["N", 0.3333, 0.1667, 0.0669], ["N", 0.5, 0.5, 0.0669], ["N", 0.6667, 0.8333, 0.0669], ["N", 0.5, 0.0, 0.0669], ["N", 0.6667, 0.3333, 0.0669], ["N", 0.8333, 0.6667, 0.0669], ["N", 0.8333, 0.1667, 0.0669], ["Ga", 0.0, 0.5, 0.1074], ["Ga", 0.1667, 0.8333, 0.1074], ["Ga", 0.0, 0.0, 0.1074], ["Ga", 0.1667, 0.3333, 0.1074], ["Ga", 0.3333, 0.6667, 0.1074], ["Ga", 0.3333, 0.1667, 0.1074], ["Ga", 0.5, 0.5, 0.1074], ["Ga", 0.6667, 0.8333, 0.1074], ["Ga", 0.5, 0.0, 0.1074], ["Ga", 0.6667, 0.3333, 0.1074], ["Ga", 0.8333, 0.6667, 0.1074], ["Ga", 0.8333, 0.1667, 0.1074], ["N", 0.1667, 0.6667, 0.1206], ["N", 0.3333, 1.0, 0.1206], ["N", 0.1667, 0.1667, 0.1206], ["N", 0.3333, 0.5, 0.1206], ["N", 0.5, 0.8333, 0.1206], ["N", 0.5, 0.3333, 0.1206], ["N", 0.6667, 0.6667, 0.1206], ["N", 0.8333, 1.0, 0.1206], ["N", 0.6667, 0.1667, 0.1206], ["N", 0.8333, 0.5, 0.1206], ["N", 0.0, 0.8333, 0.1206], ["N", 1.0, 0.3333, 0.1206], ["Ga", 0.1667, 0.6667, 0.161], ["Ga", 0.3333, 1.0, 0.161], ["Ga", 0.1667, 0.1667, 0.161], ["Ga", 0.3333, 0.5, 0.161], ["Ga", 0.5, 0.8333, 0.161], ["Ga", 0.5, 0.3333, 0.161], ["Ga", 0.6667, 0.6667, 0.161], ["Ga", 0.8333, 1.0, 0.161], ["Ga", 0.6667, 0.1667, 0.161], ["Ga", 0.8333, 0.5, 0.161], ["Ga", 0.0, 0.8333, 0.161], ["Ga", 1.0, 0.3333, 0.161], ["N", 0.0, 0.5, 0.1743], ["N", 0.1667, 0.8333, 0.1743], ["N", 0.0, 0.0, 0.1743], ["N", 0.1667, 0.3333, 0.1743], ["N", 0.3333, 0.6667, 0.1743], ["N", 0.3333, 0.1667, 0.1743], ["N", 0.5, 0.5, 0.1743], ["N", 0.6667, 0.8333, 0.1743], ["N", 0.5, 0.0, 0.1743], ["N", 0.6667, 0.3333, 0.1743], ["N", 0.8333, 0.6667, 0.1743], ["N", 0.8333, 0.1667, 0.1743], ["Ga", 0.0, 0.5, 0.2147], ["Ga", 0.1667, 0.8333, 0.2147], ["Ga", 0.0, 0.0, 0.2147], ["Ga", 0.1667, 0.3333, 0.2147], ["Ga", 0.3333, 0.6667, 0.2147], ["Ga", 0.3333, 0.1667, 0.2147], ["Ga", 0.5, 0.5, 0.2147], ["Ga", 0.6667, 0.8333, 0.2147], ["Ga", 0.5, 0.0, 0.2147], ["Ga", 0.6667, 0.3333, 0.2147], ["Ga", 0.8333, 0.6667, 0.2147], ["Ga", 0.8333, 0.1667, 0.2147], ["N", 0.1667, 0.6667, 0.228], ["N", 0.3333, 1.0, 0.228], ["N", 0.1667, 0.1667, 0.228], ["N", 0.3333, 0.5, 0.228], ["N", 0.5, 0.8333, 0.228], ["N", 0.5, 0.3333, 0.228], ["N", 0.6667, 0.6667, 0.228], ["N", 0.8333, 1.0, 0.228], ["N", 0.6667, 0.1667, 0.228], ["N", 0.8333, 0.5, 0.228], ["N", 0.0, 0.8333, 0.228], ["N", 1.0, 0.3333, 0.228], ["H", 0.3333, 1.0, 0.249], ["H", 0.1667, 0.1667, 0.249], ["H", 0.3333, 0.5, 0.249], ["H", 0.5, 0.8333, 0.249], ["H", 0.6667, 0.6667, 0.249], ["H", 0.6667, 0.1667, 0.249], ["H", 0.8333, 0.5, 0.249], ["H", 0.0, 0.8333, 0.249], ["H", 1.0, 0.3333, 0.249], ["Ti", 0.0683, 0.8546, 0.76], ["O", 0.278, 0.6135, 0.9602], ["O", 0.1663, 0.3312, 0.6176], ["Ti", 0.9635, 0.6574, 0.638], ["O", 0.5081, 0.2395, 0.7704], ["O", 0.8375, 0.6748, 0.6177], ["O", 0.6956, 0.1589, 0.7789], ["O", 0.0082, 0.0033, 0.96], ["O", 0.672, 0.3343, 0.616], ["O", 0.3923, 0.381, 0.8769], ["Ti", 0.345, 0.4782, 0.8546], ["Ba", 0.3696, 0.8663, 0.7118], ["O", 0.191, 0.0352, 0.7744], ["O", 0.1561, 0.8194, 0.6192], ["Ti", 0.369, 0.0653, 0.7822], ["O", 0.2828, 0.3838, 0.8236], ["Ba", 0.3522, 0.5093, 0.7193], ["Ba", 0.8813, 0.5939, 0.7133], ["O", 0.3364, 0.1428, 0.6182], ["O", 0.1289, 0.6953, 0.8387], ["O", 0.488, 0.9992, 0.6187], ["O", 0.841, 0.4868, 0.6603], ["Ba", 0.1648, 0.934, 0.8586], ["O", 0.1806, 0.8528, 0.9606], ["Ti", 0.8117, 0.3419, 0.636], ["Ti", 0.3206, 0.9828, 0.632], ["O", 0.0867, 0.2995, 0.7373], ["O", 0.9681, 0.9751, 0.8346], ["O", 0.0714, 0.4397, 0.7856], ["Ba", 0.5612, 0.281, 0.9385], ["O", 0.1219, 0.8485, 0.7251], ["O", 0.749, 0.474, 0.9078], ["Ba", 0.8546, 0.1431, 0.705], ["O", 0.9602, 0.1098, 0.8927], ["O", 0.3548, 0.6653, 0.8523], ["Ti", 0.5799, 0.4567, 0.7555], ["O", 0.1775, 0.5893, 0.7317], ["O", 0.8608, 0.3664, 0.7385], ["Ba", 0.0916, 0.9967, 0.6883], ["O", 0.415, 0.4318, 0.7635], ["Ba", 0.6365, 0.0984, 0.8314], ["O", 0.6457, 0.6163, 0.731], ["Ti", 0.7836, 0.3871, 0.8804], ["O", 0.1983, 0.0108, 0.9107], ["Ti", 0.8738, 0.0123, 0.8609], ["Ti", 0.6657, 0.2441, 0.7473], ["Ba", 0.8264, 0.0998, 0.9379], ["O", 0.77, 0.2269, 0.8939], ["O", 0.7024, 0.3572, 0.8469], ["Ti", 0.168, 0.0016, 0.9458], ["O", 0.4026, 0.9365, 0.7667], ["O", 0.703, 0.1954, 0.6593], ["Ba", 0.7452, 0.7762, 0.8052], ["O", 0.8486, 0.3302, 0.976], ["O", 0.9716, 0.473, 0.8739], ["Ti", 0.1805, 0.6212, 0.8665], ["O", 0.9823, 0.507, 0.618], ["O", 0.5816, 0.8769, 0.7964], ["O", 0.825, 0.0335, 0.6559], ["O", 0.3387, 0.6368, 0.6188], ["O", 0.6231, 0.3655, 0.7257], ["Ba", 0.3054, 0.4292, 0.9242], ["Ba", 0.5, 0.3566, 0.8221], ["Ba", 0.0197, 0.5719, 0.9339], ["O", 0.7908, 0.8093, 0.879], ["Ti", 0.0495, 0.4302, 0.7486], ["O", 0.9088, 0.1885, 0.8472], ["O", 0.0292, 0.3394, 0.9203], ["O", 0.8173, 0.8766, 0.7031], ["O", 0.6569, 0.8782, 0.6169], ["O", 0.07, 0.7233, 0.7799], ["Ba", 0.7326, 0.6946, 0.9307], ["O", 0.6127, 0.0915, 0.7277], ["Ba", 0.0769, 0.2056, 0.795], ["O", 0.545, 0.0589, 0.9617], ["Ba", 0.4247, 0.8305, 0.9314], ["O", 0.083, 0.2146, 0.6687], ["O", 0.3795, 0.0647, 0.8194], ["Ba", 0.9098, 0.5089, 0.8102], ["O", 0.5156, 0.4791, 0.9589], ["Ti", 0.6478, 0.0043, 0.6436], ["O", 0.5148, 0.6866, 0.9022], ["O", 0.0134, 0.0255, 0.6189], ["Ba", 0.6954, 0.7462, 0.6559], ["Ba", 0.2992, 0.696, 0.797], ["O", 0.8654, 0.2138, 0.6169], ["O", 0.5557, 0.8086, 0.738], ["Ti", 0.6082, 0.7442, 0.87], ["Ti", 0.6202, 0.9679, 0.7644], ["O", 0.8683, 0.629, 0.9647], ["O", 0.3313, 0.019, 0.6674], ["O", 0.2093, 0.7282, 0.8958], ["O", 0.1729, 0.4336, 0.8739], ["Ti", 0.9866, 0.2952, 0.884], ["O", 0.5569, 0.6092, 0.8432], ["O", 0.7931, 0.9865, 0.7566], ["O", 0.551, 0.8897, 0.6692], ["O", 0.6747, 0.9248, 0.8558], ["Ti", 0.7353, 0.814, 0.7352], ["Ti", 0.9932, 0.1582, 0.6371], ["O", 0.9799, 0.7565, 0.6677], ["O", 0.8839, 0.809, 0.7568], ["O", 0.3999, 0.4942, 0.6671], ["O", 0.6618, 0.8493, 0.9592], ["Ti", 0.334, 0.4833, 0.6329], ["Ba", 0.5158, 0.3109, 0.6595], ["O", 0.3122, 0.1623, 0.9617], ["O", 0.6952, 0.5226, 0.7853], ["O", 0.4826, 0.4788, 0.617]]}, "definitions": "The barrier for holes is the channel's valence edge less the insulator's, and that for electrons is the insulator's conduction edge less the channel's. By our own rule, the glass's valence edge passes over one filled level for every 20 anions, which in oxides usually puts it 0.2 to 0.7 eV under the highest, and with nitrogen can put it further. Its conduction edge passes over up to as many empty levels that are spread over fewer than ten atoms.", "run_times": ["r²SCAN and HSE06 on the channel's crystal (4 atoms): 11 s on 16 vCPUs (Intel Xeon).", "melt, quench and vibrations of the glass with PET-MAD, 6 runs (100 atoms): 1,839 to 3,179 s each on 4 vCPUs (AMD EPYC).", "r²SCAN relaxation of the glass in the DFT code, 6 runs (100 atoms): 161 to 1,033 s each on 16 vCPUs (AMD EPYC, Intel Xeon).", "levels of the glass in the DFT code, once with HSE06 and twice with dielectric-dependent PBE0, 6 runs (100 atoms): 462 to 707 s each on 16 vCPUs (AMD EPYC, Intel Xeon).", "melt and quench of the insulator on the channel with PET-MAD, 10 runs (277 atoms): 1,230 to 12,108 s each on 16 vCPUs (AMD EPYC, Intel Xeon).", "r²SCAN relaxation of the stack in the DFT code, 10 runs (367 atoms): 346 to 1,459 s each on 16 vCPUs (AMD EPYC, Intel Xeon)."]}